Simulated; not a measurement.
{"formula": "Rh2CrSi", "space_group": "I4/mmm", "property": "relaxed structure and formation energy", "method": {"name": "r²SCAN", "program": "dft", "known_error": "On magnetic metals in our tests, it missed measured formation enthalpies by 0.08 eV per atom and volumes by 2% on average. Its competing phases and elements may have used any of our builds. Put on one zero, their energies agreed within 0.13 meV per atom in nine of ten, but about one magnetic run in fifty ended in another state."}, "notes": ["A learned potential took the relaxation's first steps, and DFT finished it. No distortion of lower symmetry was looked for, except any that an order of spins or orbitals brings, so the crystal may be unstable against one.", "The hull is built from a list of measured and predicted phases of these elements, in the same method. Most of those were relaxed by a learned potential and then loosely by DFT, which in a few left the potential's cell as it was.", "In our tests the cohesive energies of 22 transition metals missed by 0.4 eV per atom on average, and a compound carries its elements' errors in proportion.", "The states at the Fermi level are averaged over about 0.1 eV.", "r²SCAN puts the magnetic metals Cr, Fe and Co too low in energy beside many of their compounds, so one that has been made can seem unstable, most of all where that element is among its competing phases. In our tests, the formation energies of CoSb, Co₂P, Zr₂Co, HfCo₂, FeGe, FeSi and Cr₃Si lay about 0.1 to 0.2 eV per atom above measured ones, but those of Pt's alloys with Cr or Fe (CrPt₃, FePt, FePt₃ and Fe₃Pt) lay about as far below.", "r²SCAN can give a metal moments that are too large, or that the real one lacks, and can choose the wrong order."], "values": {"formation_energy_eV_per_atom": -0.584, "energy_above_hull_meV_per_atom": 0, "cohesive_energy_eV_per_atom": 5.34, "band_gap_eV": 0.0, "states_at_fermi_level_per_eV_per_atom": 0.38, "unenhanced_sommerfeld_coefficient_mJ_per_K2_per_mol_of_atoms": 0.91, "density_g_per_cm3": 9.1, "volume_Å3_per_atom": 13.04, "magnetic_order": "antiferromagnetic", "kind_of_order_is_decided_in_this_method": true, "net_moment_μB_per_formula_unit": 0.0, "dimensions_of_bonding": 3, "is_polar": false, "nearest_neighbours_Å": {"Rh–Cr": 2.6, "Rh–Si": 2.6}, "neighbours": {"Rh": "4 Cr at 2.60 Å, 4 Si at 2.60 Å and 4 Rh at 2.76 Å [cuboctahedron]", "Cr": "8 Rh at 2.60 Å and 4 Si at 2.76 Å [cuboctahedron]", "Si": "8 Rh at 2.60 Å and 4 Cr at 2.76 Å [cuboctahedron]"}, "shortest_distances_of_other_pairs_Å": {"Cr–Cr": 3.9, "Si–Si": 3.9}, "lowest_mixture_of_other_formulas": [{"formula": "Rh3Si2", "space_group": "P-3m1", "share_of_atoms": 0.625, "formation_energy_eV_per_atom": -0.858, "structure_is_from": "the Materials Project"}, {"formula": "CrRh", "space_group": "P4/mmm", "share_of_atoms": 0.25, "formation_energy_eV_per_atom": -0.15, "structure_is_by_analogy": true}, {"formula": "Cr", "share_of_atoms": 0.125}], "energy_above_that_mixture_meV_per_atom": -11}, "structure": {"cell": {"a": 3.898, "c": 6.868}, "sites": [["Rh", "4d", 0, 0.5, 0.25], ["Cr", "2a", 0, 0, 0], ["Si", "2b", 0, 0, 0.5]], "relaxed_in": "r²SCAN", "before_relaxation": {"source": "a calculated one from the Alexandria database", "space_group": "I4/mmm", "cell": {"a": 3.887, "c": 7.01}, "sites": [["Rh", "4d", 0, 0.5, 0.25], ["Cr", "2a", 0, 0, 0], ["Si", "2b", 0, 0, 0.5]]}}, "notes_on_the_results": {"notes": ["The formation energy is relative to fcc Rh, antiferromagnetic bcc Cr and diamond Si.", "Another structure of this formula, one built by analogy with a form of Rh₂MnSi, in space group Fm-3m, lies 48 meV per atom above the crystal.", "The relaxed crystal is itself among the listed phases, one built by analogy with a form of Rh₂CrSn."]}, "run_times": {"relaxation_and_ground_state": ["The learned potential PET-OMat, first guess at the structure, which DFT may not use (4 atoms): 19 s on 4 vCPUs (AMD EPYC).", "r²SCAN single point, 11 runs: from 6 s (4 atoms, 800 k-points, light settings) to 28 s (16 atoms, 200 k-points, spin-polarised, light settings) on 4 vCPUs (AMD EPYC), summing to 2.5 min.", "r²SCAN single point, 3 runs (spin-polarised, light settings): from 11 s (8 atoms, 500 k-points) to 12 s (16 atoms, 256 k-points) on 16 vCPUs (AMD EPYC), summing to 35 s.", "r²SCAN relaxation (4 atoms, 800 k-points, spin-polarised, 5 steps): 13 s on 4 vCPUs (AMD EPYC).", "r²SCAN relaxation, 2 runs (spin-polarised, 5 steps): 13 s (8 atoms, 810 k-points) and 14 s (4 atoms, 4,000 k-points) on 16 vCPUs (AMD EPYC).", "r²SCAN single point with band energies (8 atoms, 810 k-points, bands at 205 k-points, spin-polarised): 10 s on 16 vCPUs (AMD EPYC).", "Together these used 31 vCPU-minutes."]}}